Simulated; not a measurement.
{"formula": "Cs6AuCl5", "space_group": "C2/m", "property": "effective masses", "method": {"name": "r²SCAN+rVV10 without spin–orbit coupling or phonons, as the bare bands' conductivity masses, averaged over each edge's carriers at 300 K", "program": "The DFT code and BoltzTraP2 26.3.1", "known_error": "We have no test on bands as narrow as its holes', whose masses depend strongly on the functional, and whose real carriers often hop as small polarons, while in our tests the electrons' masses of 12 semiconductors were 8% off HSE06's."}, "notes": ["A carrier's mass is the harmonic mean over directions.", "The distance to the next band is the least at one k-point, among the states within 0.1 eV of the edge.", "A density-of-states mass gives the effective density of states at 300 K, and can lie under the conductivity mass where a band isn't parabolic.", "Spin–orbit coupling on its heavy atoms can change the masses markedly.", "Coordinates of k are in the reciprocal axes of the conventional cell.", "The remaining notes are on the crystal's structure and ground state.", "In our tests on compounds of Rh, Ir, Pd, Pt or Au with oxygen or a halogen, the gap in r²SCAN+rVV10 was typically 30 to 50% narrower than HSE06's, which may itself be too wide.", "With spin–orbit coupling a gap in r²SCAN+rVV10 is usually too narrow, so it needn't be nearer the real one than the gap without."], "structure": {"cell": {"a": 8.523, "b": 14.762, "c": 8.52, "beta": 109.49}, "sites": [["Cs", "4i", 0.2559, 0, 0.7472], ["Cs", "8j", 0.2453, 0.33, 0.7464], ["Au", "2a", 0, 0, 0], ["Cl", "2d", 0, 0.5, 0.5], ["Cl", "4g", 0, 0.3327, 0], ["Cl", "4h", 0, 0.1643, 0.5]], "relaxed_in": "r²SCAN+rVV10", "starting_structure": "a calculated one from the Alexandria database"}, "values": {"electron_mass_mₑ": 1.6, "electron_masses_by_direction_mₑ": {"along b": 1.4, "at 3° from the normal to the bc plane": 1.6, "at 3° from c": 1.8}, "electron_density_of_states_mass_mₑ": 1.4, "effective_density_of_conduction_states_at_300_K_per_cm3": 4.1e+19, "conduction_bottom_at": "zone-boundary point k = (0, 0, 0.5)", "distance_to_the_next_conduction_band_eV": 0.19, "hole_mass_mₑ": 10, "hole_masses_by_direction_mₑ": {"at 5° from [10−1]": 5.0, "along b": 22, "at 5° from [101]": 24}, "hole_density_of_states_mass_mₑ": 11, "effective_density_of_valence_states_at_300_K_per_cm3": 9.1e+20, "valence_top_at": "near k = (0.37, 1, −0.16)", "distance_to_the_next_valence_band_eV": 0.86}, "ground_state": {"method": "r²SCAN+rVV10", "program": "dft", "energy_above_hull_meV_per_atom": 53, "magnetic_order": "none"}, "notes_on_the_results": {"notes": ["The valence band comes within 0.02 eV of its top at the zone-boundary point k = (0, 0, 0.5) too."]}, "run_times": {"this_property": ["r²SCAN+rVV10 single point with band energies, 5 runs (12 atoms, 3×3×3 k-mesh): from 9 s (bands at 39 k-points) to 78 s (bands at 320 k-points) on 16 vCPUs, summing to 2.4 min.", "r²SCAN+rVV10 single point with band energies (12 atoms, 3×3×3 k-mesh, bands at 1 k-point): 15 s on 4 vCPUs (Intel Xeon).", "BoltzTraP2, band interpolation and Boltzmann transport (12 atoms, 4 bands, 376 irreducible k-points): 4 s on 4 vCPUs (AMD EPYC).", "Together these used 40 vCPU-minutes."]}}